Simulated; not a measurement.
{"formula": "TlGdCu2F8", "space_group": "I422", "property": "Mössbauer parameters", "of": {"nucleus": "155Gd"}, "method": {"name": "r²SCAN", "program": "dft", "known_error": "In our tests its isomer shifts missed 17 measured ones by 0.02 mm/s on average, of a range of 0.7."}, "notes": ["The parameters are for atoms at rest. Velocities are for the γ ray of 86.5 keV. They are calculated without the U, on the structure and in the magnetic order that r²SCAN+U gave. The coupling is eQVzz, for the ground level's tabulated quadrupole moment Q of +1270 mb (Stone, IAEA, INDC(NDS)-0833, 2021).", "The isomer shift is against a source in SmPd₃, from the density at the nucleus by a straight line that is fitted to the measured shifts of 17 sites. Thirteen of those sites are in closely related silicides, and none is in an oxide. In our tests on three metals, Vzz was 0.4 to 1.6 times the measured one.", "Spin–orbit coupling is left out, which can move the gradients at and beside Tl and Gd. In our tests it moved some heavy elements' by next to nothing, and Bi's in Bi₂Se₃ by over half.", "The gradients are those of the magnetic state, whose order, uneven filling of the orbitals or slight distortion can give a site a gradient or an asymmetry that the structure's symmetry forbids.", "The remaining notes are on the crystal's structure and ground state.", "In our tests on five chlorides and bromides, the gap in r²SCAN with a U was up to 1.5 eV too narrow. We have tested no fluoride, whose gap may be several eV too narrow.", "r²SCAN+U can choose the wrong magnetic order, or give one to a crystal that really has none.", "Where Cu is beyond divalent, the gap and the moments can be false: r²SCAN with a U gave both to LaCuO₃, whose films are paramagnetic metals (Wang et al., arXiv:2504.07369, 2025)."], "caution": "The crystal's structure or ground state is in some doubt; see the notes after the results.", "structure": {"cell": {"a": 5.848, "c": 10.307}, "sites": [["Tl", "2a", 0, 0, 0], ["Gd", "2b", 0, 0, 0.5], ["Cu", "4d", 0, 0.5, 0.25], ["F", "16k", 0.1307, 0.3033, 0.6247]], "relaxed_in": "r²SCAN+U (U = 3 eV on Cu)", "starting_structure": "a calculated one, made by putting other elements into a structure from the Materials Project or the Crystallography Open Database and relaxing it with the learned potential PET-OMat"}, "values": {"sites": {"Gd": {"isomer_shift_mm_per_s": 0.62, "quadrupole_coupling_mm_per_s": 2.68, "Vzz_1e21_V_per_m2": 6.1, "asymmetry": 0, "Vzz_axis": "along c"}}}, "ground_state": {"method": "r²SCAN+U", "program": "dft", "energy_above_hull_meV_per_atom": 40, "magnetic_order": "ferromagnetic", "kind_of_order_is_decided_in_this_method": false}, "notes_on_the_results": {"notes": ["No hyperfine field is given, since in our tests at Eu and Gd its contact part was 3 to 8 times the whole measured field.", "The remaining notes are on the crystal's structure and ground state.", "The magnetic order is undecided, since the lowest states are too close to rank with confidence.", "The gap depends on the order: in r²SCAN+U and on the same k-points, another state, with opposed spins and no net moment, has a gap that is 0.07 eV wider.", "The electrons with a U may settle in several states, and this is the lowest that a search found in this cell."]}, "run_times": {"this_property": ["r²SCAN single point, 2 runs (12 atoms, spin-polarised): 87 s (75 k-points) and 1.7 min (245 k-points) on 4 vCPUs (Intel Xeon).", "r²SCAN single point with electric field gradients (12 atoms, 245 k-points, spin-polarised): 97 s on 4 vCPUs (Intel Xeon).", "Together these used 19 vCPU-minutes."]}}